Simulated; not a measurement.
{"formula": "Pb5S2I6", "space_group": "C2/m", "property": "relaxed structure and ground state", "method": {"name": "PBE", "program": "dft", "in_general": "The crystal is relaxed with density functional theory in a plane-wave PAW code, using PBE, a GGA functional, with spin. DFT starts from a learned potential's guess (PET-MAD or PET-OMat) where that lies near the starting structure, and from the starting structure too where the guess goes far. A few collinear magnetic orders are tried wherever a moment survives, and the relaxation keeps the starting symmetry unless such an order lowers it. All this is at 0 K, for perfectly ordered crystals, without zero-point energy, spin–orbit coupling, a Hubbard U or long-range dispersion forces.", "caveats": ["Spin–orbit coupling, which is left out, may narrow this gap. In our tests on 186 insulators with lead, pooled over methods from PBE and r²SCAN to hybrids and G₀W₀, it took 0.3 eV off the gap in the median, and up to 1.4."]}, "structure": {"cell": {"a": 15.073, "b": 4.51, "c": 15.103, "beta": 98.88}, "sites": [["Pb", "2a", 0, 0, 0], ["Pb", "4i", 0.1325, 0, 0.4653], ["Pb", "4i", 0.213, 0, 0.7541], ["S", "4i", 0.281, 0, 0.5955], ["I", "4i", 0.1321, 0, 0.1968], ["I", "4i", 0.376, 0, 0.0741], ["I", "4i", 0.4247, 0, 0.3637]], "relaxed_in": "PBE", "starting_structure": "a measured one from the Crystallography Open Database", "before_relaxation": {"space_group": "C2/m", "cell": {"a": 14.338, "b": 4.437, "c": 14.552, "beta": 98.04}, "sites": [["Pb", "2a", 0, 0, 0], ["Pb", "4i", 0.1266, 0, 0.4633], ["Pb", "4i", 0.2164, 0, 0.7606], ["S", "4i", 0.2803, 0, 0.5943], ["I", "4i", 0.1185, 0, 0.2043], ["I", "4i", 0.3637, 0, 0.064], ["I", "4i", 0.4266, 0, 0.3565]]}}, "values": {"volume_Å3_per_atom": 39.02, "density_g_per_cm3": 6.09, "formation_energy_eV_per_atom": -0.611, "band_gap_eV": 1.89, "least_direct_gap_eV": 1.89, "magnetic_order": "none"}, "measured": ["Measured at an unlisted temperature: a = 14.338 Å, b = 4.437 Å, c = 14.552 Å and β = 98.04° (Zeitschrift für Naturforschung B 25, 223, 1970; COD 7222854). The relaxed volume is 10.7% larger. In the measured cell, the relaxed fractional coordinates put every atom within 0.24 Å of its measured place."], "notes_on_the_results": {"notes": ["Relaxed Pb₅S₂I₆: space group C2/m, 13 atoms in the primitive cell, 39.02 Å³ per atom, 6.09 g/cm³", "Neighbours: Pb1 has 6 I (4 at 3.24 and 2 at 3.31 Å) [PbI₆ octahedron]. Pb2 has 3 S (1 at 2.74 and 2 at 2.83 Å) and 5 I (2 at 3.63, 2 at 3.97 and 1 at 4.05 Å). Pb3 has 1 S at 2.75 Å and 6 I (2 at 3.25, 2 at 3.38 and 2 at 3.83 Å). S has 4 Pb (1 at 2.74, 1 at 2.75 and 2 at 2.83 Å). I1 has 3 Pb (2 at 3.25 and 1 at 3.31 Å). I2 has 4 Pb (2 at 3.24 and 2 at 3.83 Å, the nearest two 88° apart). I3 has 6 Pb (2 at 3.38, 2 at 3.63 and 2 at 3.97 Å).", "The strongest bonds, judged by their lengths, form layers, and the shortest contact between those is Pb–I at 3.83 Å.", "Formation energy: −0.611 eV per atom, from fcc Pb (space group Fm-3m), orthorhombic S₈ (space group Fddd) and solid I₂ (space group Cmce).", "Magnetism: no moments survive from a start with parallel spins.", "Band gap (PBE): 1.89 eV, direct, at the zone-boundary point k = (1, 0, 0). Spin–orbit coupling, which is left out, may narrow this gap. In our tests on 186 insulators with lead, pooled over methods from PBE and r²SCAN to hybrids and G₀W₀, it took 0.3 eV off the gap in the median, and up to 1.4. Here k is in the reciprocal axes of the conventional cell."]}, "run_times": {"this_calculation": ["PBE single point (13 atoms, 25 k-points, spin-polarised): 14 s on 4 vCPUs (AMD EPYC).", "PBE relaxation (13 atoms, 25 k-points, 9 steps): 40 s on 4 vCPUs (Intel Xeon).", "PBE relaxation (13 atoms, 80 k-points, 2 steps): 11 s on 16 vCPUs (AMD EPYC).", "PBE single point with band energies, 2 runs (13 atoms, 25 k-points): 18 s (bands at 18 k-points) and 34 s (bands at 52 k-points) on 4 vCPUs (Intel Xeon).", "Together these used 10 vCPU-minutes."]}}